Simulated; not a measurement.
{"formula": "TiCl3", "space_group": "C2/m", "property": "effective masses", "method": {"name": "r²SCAN+U+rVV10 without spin–orbit coupling or phonons, as the bare bands' conductivity masses, averaged over each edge's carriers at 300 K", "program": "The DFT code and BoltzTraP2 26.3.1"}, "notes": ["The layers lie in the ab plane.", "A carrier's mass is the harmonic mean over directions.", "The distance to the next band is the least at one k-point, among the states within 0.1 eV of the edge.", "The moments are held in their order, which a real crystal may have lost at 300 K. Another order, even of nearly the same energy, can halve or double a heavy mass.", "Values are capped at 50 mₑ. A heavier mass is only rough, and the interpolation's noise can make it far too light.", "These masses can depend strongly on the U, and with the same U two codes differed by a quarter in one of our tests. Real carriers in such a crystal may hop as small polarons, which are left out.", "The remaining notes are on the crystal's structure and ground state.", "A measured crystal that otherwise matches it is reported with a distortion to a lower symmetry, which the calculated one lacks.", "In our tests on five chlorides and bromides, the gap in r²SCAN with a U was up to 1.5 eV too narrow.", "r²SCAN+U+rVV10 can choose the wrong magnetic order, or give one to a crystal that really has none.", "A U can give moments to a compound with one d electron that really has none, as it does the metal SrVO₃, and VO₂, whose ions really pair."], "caution": "Some of these results are doubtful; see the notes after them.", "structure": {"cell": {"a": 6.115, "b": 10.841, "c": 6.133, "beta": 107.6}, "sites": [["Ti", "4g", 0, 0.1607, 0], ["Cl", "4i", 0.2228, 0, 0.2433], ["Cl", "8j", 0.2461, 0.1764, 0.7653]], "relaxed_in": "r²SCAN+U+rVV10 (U = 1.4 eV on Ti)", "starting_structure": "a measured one from the Crystallography Open Database"}, "values": {"electron_mass_mₑ": 12, "electron_masses_by_direction_mₑ": {"along a": 9.0, "along b": 15, "normal to the ab plane": 15}, "electron_mass_within_layers_mₑ": 11, "electron_density_of_states_mass_mₑ": 14, "effective_density_of_conduction_states_at_300_K_per_cm3": 1.3e+21, "distance_to_the_next_conduction_band_of_its_spin_eV": 0.0, "hole_mass_mₑ": 17, "hole_masses_by_direction_mₑ": {"along b": 10, "at 2° from a": 14, "at 2° from the normal to the ab plane": "over 50"}, "hole_mass_within_layers_mₑ": 12, "hole_density_of_states_mass_mₑ": 14, "effective_density_of_valence_states_at_300_K_per_cm3": 1.3e+21, "distance_to_the_next_valence_band_of_its_spin_eV": 0.0}, "ground_state": {"method": "r²SCAN+U+rVV10", "program": "dft", "energy_above_hull_meV_per_atom": 0, "magnetic_order": "antiferromagnetic", "kind_of_order_is_decided_in_this_method": false}, "notes_on_the_results": {"notes": ["Holes: 9.98 mₑ along b, 13.9 at 2° from a and 370 at 2° from the normal to the ab plane, with a harmonic mean of 17.2. Within the layers the mass runs from 9.98 mₑ along b to 13.9 along a, with a harmonic mean of 11.6. Their density-of-states mass, with all bands and valleys, is 14.1 mₑ. At the edge's own wavevector, the next band of its spin lies 0.15 eV lower. Among the states within 0.1 eV of the edge, that vertical distance falls to zero.", "The magnetic cell is twice as large as the crystal's primitive cell. That folds the bands, so the next band can be the same one, brought from another wavevector.", "The remaining notes are on the crystal's structure and ground state.", "The crystal's relaxation began in space group C2/m with 24 atoms in the primitive cell, and ended within 0.03 Å of a smaller cell in that group.", "The magnetic order is undecided, since the lowest states are too close to rank with confidence."], "on_the_method": {"known_error": "We have no test on magnets or on bands as narrow as its electrons' and holes', whose masses depend strongly on the functional and the U, and whose real carriers often hop as small polarons."}}, "run_times": {"this_property": ["r²SCAN+U+rVV10 single point with band energies, 5 runs (16 atoms, 108 k-points, spin-polarised): from 21 s (bands at 12 k-points) to 71 s (bands at 320 k-points) on 16 vCPUs (Intel Xeon), summing to 3.8 min.", "BoltzTraP2, band interpolation and Boltzmann transport (16 atoms, 12 bands, 266 irreducible k-points): 7 s on 4 vCPUs (AMD EPYC).", "Together these used 62 vCPU-minutes."]}}